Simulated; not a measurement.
{"material": "amorphous Ge₁₁As₆Se₇₄Te₉", "family": "selector and phase-change alloys", "design": {"base": "Se", "second": "Ge", "second_percent": 11, "third": "As", "third_percent": 6, "fourth": "Te", "fourth_percent": 9}, "nominal_atomic_percent": {"As": 6.0, "Ge": 11.0, "Se": 74.0, "Te": 9.0}, "method": "A learned potential (a NEP) cooled 6 melts of about 100 atoms (starting temperature 1200 K) at 0.7 K/ps, under 0.3 GPa, and another, PET-MAD, annealed them. r²SCAN+rVV10 then relaxed each glass's atoms and volume at 0 K. The melts were cooled under a load, which was chosen to bring six trial glasses near their measured densities. So fast a quench leaves more disorder than a real glass has, and the composition may really crystallise or unmix. The cells were relaxed in r²SCAN+rVV10 at one k-point, without spin, first by VASP and then more tightly by our DFT code, which moved a cell's atoms by up to 0.46 Å. The density, the neighbours, the spectrum and HSE06's levels are our DFT code's, of the cells as it left them. The moduli, the formation energy and any dielectric constant are VASP's, of the cells as VASP had left them. A cell counts as relaxed if no force is over 0.15 eV/Å. A learned potential proposes how the ions follow a strain or a field, and directions in which it slides are pinned. That can leave one cell's modulus a fifth too high. The moduli are Voigt's averages, an upper bound. Neighbours are counted within 0.4 Å of the sum of their covalent radii but not across four-membered rings, and their means are over the atoms. The mean bond length averages each kind of bond's median. The formation energy is from the elements' crystals and molecules, whose runs had their own cutoff and k-meshes, with no correction. The electrons' responses are plain r²SCAN's. The spectrum is our DFT code's, of independent electrons on a 2×2×2 mesh, with the empty bands raised by HSE06's shift. Tauc's line is fitted where α is 100,000 to 400,000 per cm. The index is at 1550 nm, from that spectrum alone. The index leaves out the defects' absorption, below the Tauc gap or under 0.25 eV in r²SCAN. From that cut up to the foot of the range of Tauc's fit, or to 0.2 eV above the cut if that is higher, ε₂ is capped by a curve of Tauc's form, (1 − cut/E)², which is scaled to meet the spectrum there, so that ε₂ falls to zero with no step. That shape is a choice. The index's standard error holds the cut and the cap still. A nearly gapless cell's index can be a fifth from the others'. In plain r²SCAN the mean gap of the cells is 0.84 eV at Γ, but 0.76 eV on the spectrum's mesh, so a gap at Γ can overstate a cell's band gap.", "check_against_measurements": {"summary": "Against measurements on chalcogenide films and glasses, this method's mean error, and its root-mean-square error in a change, were: density 3% low and 4% (32 cases, and 1 with no value); Young's modulus 14% low and 20% (32 cases); index 7% high and 11% (18 cases); dielectric constant κ 4% high and 24% (8 cases, and 2 with no value); Tauc gap 22% low and 29% (27 cases). Over amorphous materials of all sorts, they were 1% high and 2% for 50 bond lengths, and 1% high and 13% for 53 coordination numbers. Between like materials the Tauc gap did no better than predicting no change. There were too few cases to judge dielectric constant κ. No formation energy or thermal conductivity was compared. The check didn't have the cap on the spectrum, or our DFT code's relaxation, spectra and levels, so the errors with those are untested.", "properties": {"density": {"bar": "met", "least_change_taken_as_resolved": "10%"}, "Young's modulus": {"bar": "missed, with an error in a change of 20%, against a bar of 13% and 44% for predicting no change", "least_change_taken_as_resolved": "22%"}, "refractive index": {"bar": "missed, with an error in a change of 11%, against a bar of 3.5% and 22% for predicting no change", "least_change_taken_as_resolved": "13%"}, "mean bond length": {"bar": "missed, with an error in a change of 2.7% among films, against a bar of 2% and 22% for predicting no change", "least_change_taken_as_resolved": "4%"}, "mean coordination number": {"bar": "missed, with an error in a change of 13% (15% among films), against a bar of 10% and 69% for predicting no change", "least_change_taken_as_resolved": "17%"}}, "failed": {"Tauc gap, between like materials": "an error in a change of 29%, against a bar of 9% and 24% for predicting no change"}}, "density_g_per_cm3": {"mean": 4.384, "standard_error": 0.02, "cells": 6}, "youngs_modulus_gpa": null, "refractive_index": {"mean": 2.728, "standard_error": 0.025, "cells": 6}, "static_dielectric_constant": {"mean": 10.482, "standard_error": 1.231, "cells": 3}, "tauc_gap_ev": {"mean": 1.393, "standard_error": 0.047, "cells": 6}, "mean_coordination": {"mean": 2.3, "standard_error": 0.005, "cells": 6}, "mean_bond_length_angstrom": {"mean": 2.414, "standard_error": 0.002, "cells": 6}, "formation_energy_ev_per_atom": {"mean": -0.027, "standard_error": 0.002, "cells": 6}, "reuss_lower_bound_on_youngs_modulus_gpa": null, "neighbours": {"As": {"Se": {"number": 2.972, "median_distance_angstrom": 2.43}, "Te": {"number": 0.028, "median_distance_angstrom": 2.696}}, "Ge": {"Se": {"number": 4.015, "median_distance_angstrom": 2.381}}, "Se": {"As": {"number": 0.241, "median_distance_angstrom": 2.43}, "Ge": {"number": 0.597, "median_distance_angstrom": 2.381}, "Se": {"number": 0.923, "median_distance_angstrom": 2.357}, "Te": {"number": 0.236, "median_distance_angstrom": 2.566}}, "Te": {"Se": {"number": 1.944, "median_distance_angstrom": 2.566}, "Te": {"number": 0.259, "median_distance_angstrom": 2.79}}}, "spectrum": {"note": "Near and below the gap it includes the defect states that so fast a quench leaves. There one cell's transition can dominate, and so coarse a mesh can exaggerate it.", "photon_energy_ev": [0.4, 0.9, 1.4, 1.9, 2.4, 2.9, 3.4, 3.9, 4.4], "epsilon_2": [0.0, 0.219, 0.367, 1.692, 4.642, 6.725, 7.902, 7.898, 7.418]}, "each_cells_hse06_gap_between_levels_at_gamma_ev": [1.575, 0.916, 1.715, 0.624, 1.199, 1.495], "hse06_shift_of_the_spectrum_ev": 0.518, "each_cells_refractive_index": [2.689, 2.847, 2.699, 2.694, 2.698, 2.736], "notes_on_the_results": {"why_null": "Values of youngs_modulus_gpa and reuss_lower_bound_on_youngs_modulus_gpa that aren't known to be sound are left out.", "remarks": ["Cell 4 gave no response to a field. As VASP had left it, its gap in r²SCAN is under 0.25 eV, which is too narrow for a finite field.", "HSE06's highest filled and lowest empty levels at Γ may be a defect's.", "HSE06's shift is how much further apart it puts the six levels on each side of the gap, on average, than r²SCAN does.", "Tauc's line is fitted to the cells' mean r²SCAN spectrum of independent electrons, raised by HSE06's shift, where α is 100,000 to 400,000 cm⁻¹.", "The cells that have a spectrum have a mean density of 4.384 g/cm³.", "The index depends on the place and the shape of its cut. With a linear ramp from 0.2 eV below the cut to 0.2 eV above it, in place of the cap, it would be 2.738."]}, "run_times": ["melt and quench on a learned NEP in LAMMPS, and an anneal on PET-MAD-S 1.6, 6 runs (100 atoms): 685 to 764 s each on 4 vCPUs (Intel Xeon).", "r²SCAN+rVV10 relaxation in our DFT code, 6 runs (100 atoms): 143 to 477 s each on 8 vCPUs (AMD EPYC, Intel Xeon).", "r²SCAN optical spectrum and HSE06 levels in our DFT code, 6 runs (100 atoms): 128 to 254 s each on 16 vCPUs (AMD EPYC, Intel Xeon)."]}